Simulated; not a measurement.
{"formula": "TlPO4", "space_group": "Cmcm", "property": "vacancy", "of": {"defect": "P vacancy", "charge": 0}, "method": {"name": "r²SCAN supercell, relaxed in a fixed cell", "program": "dft", "known_error": "In 25 pure metals the vacancy's energy was 0.3 eV from the measured one on average and up to 1.1 eV off, and five vacancies other than O's in compounds with a gap were 0.2 to 1.1 eV too low; no alloy or metallic compound was checked, and of magnetic compounds only two oxides, whose O vacancies were 0.3 and 0.9 eV too high."}, "notes": ["It is in a supercell of 96 atoms that repeats every 10.9 Å.", "In the compound the chemical potential of P is at most its element's, and wherever it is lower, the vacancy costs less by as much.", "Only the neutral defect was calculated, though in a crystal with a gap a charged one may cost less.", "The values leave out spin–orbit coupling.", "The remaining notes are on the crystal's structure and ground state.", "The gap in r²SCAN is typically 20 to 30% too narrow, by our tests."], "values": {"formation_energy_with_its_atom_put_in_its_element_eV": 11.91, "the_same_with_no_atom_moved_eV": 15.98, "element_as": "black P (space group Cmce; measured enthalpies usually start from red P or else from white P, which lies higher)", "change_of_net_moment_muB": 1.0}, "structure": {"cell": {"a": 5.441, "b": 8.097, "c": 7.151}, "sites": [["Tl", "4a", 0, 0, 0], ["P", "4c", 0, 0.3546, 0.25], ["O", "8f", 0, 0.2577, 0.0673], ["O", "8g", 0.2335, 0.467, 0.25]], "relaxed_in": "r²SCAN", "starting_structure": "a measured one from the Crystallography Open Database"}, "ground_state": {"method": "r²SCAN", "program": "dft", "energy_above_hull_meV_per_atom": 0, "magnetic_order": "none"}, "notes_on_the_results": {"notes": ["Relaxing moves the nearest atoms: 4 O by between 0.62 Å inwards and 0.27 Å outwards. That counts only the distance from the site, and the whole move is up to 1.62 Å. The distances that shorten by 0.4 Å or more, to under 3.6 Å, are 1 O–O from 2.61 to 1.34 Å, 1 O–O from 2.49 to 1.34 Å, 1 O–Tl from 3.39 to 2.98 Å, 1 O–Tl from 3.73 to 3.03 Å, 1 O–Tl from 4.56 to 3.17 Å and 1 O–O from 4.49 to 2.89 Å.", "The crystal's gap in r²SCAN is 1.43 eV, and the vacancy leaves 3.0 electrons in it, about 0.5 eV above the valence band. Further filled levels lie up to about 0.2 eV above the valence band.", "A learned potential (PET-OMat) gave DFT its first guess. It also pushed the atoms around this vacancy to look for other minima, and the lowest that it reached in that way led DFT to a higher form. Seven further starting structures for DFT had a new bond or two between the vacancy's anions, or one anion moved into the empty site. One of the second kind gave the lowest form. Also relaxed: the same site from a pushed guess, 0.19 eV higher (its largest move is O's 1.46 Å, its shortest new contact is O–O at 1.28 Å and its highest filled level lies about 1.7 eV above the valence band); the same site from a starting structure with bonded anions, 0.31 eV higher (its largest move is O's 1.10 Å, its shortest new contact is O–O at 1.32 Å and its highest filled level lies about 1.1 eV above the valence band); the same site from a starting structure with bonded anions, 0.39 eV higher (its largest move is O's 0.88 Å, its shortest new contact is O–O at 1.28 Å and its highest filled level lies about 1.7 eV above the valence band); the same site from a starting structure with bonded anions, 0.47 eV higher; the same site from the undistorted crystal, 1.00 eV higher."]}, "run_times": {"this_property": ["The learned potential PET-OMat, relaxations of a supercell with a vacancy (95 atoms, 1 defect position): 4.7 min on 16 vCPUs (AMD EPYC).", "r²SCAN relaxation in a fixed cell, 19 runs (8 k-points): from 52 s (95 atoms, 8 steps) to 3.8 min (95 atoms, 20 steps) on 16 vCPUs (Intel Xeon), summing to 36 min.", "r²SCAN single point, 31 runs (95 atoms, spin-polarised): from 39 s to 4.5 min (both of those: 8 k-points) on 16 vCPUs, summing to 48 min.", "r²SCAN single point, 2 runs (12 atoms): 5 s (64 k-points) and 7 s (128 k-points) on 4 vCPUs (Intel Xeon).", "Together these used 24 vCPU-hours.", "Its runs, timed or not, include those on the perfect crystal, but not any shared ones behind its element's energy."]}}